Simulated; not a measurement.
{"formula": "Gd2NCl3", "space_group": "Pbcn", "property": "surface energy and band edges", "of": {"face": "(1 0 0)", "termination": "Cl, with Gd at 1.67 Å beneath it as cut"}, "method": {"name": "r²SCAN on a slab, with HSE06 for the band edges that are marked so", "program": "dft", "known_error": "Magnets with a gap are untested, and on ten faces of other crystals ionisation energies were on average 0.8 eV too low in r²SCAN and 0.4 eV off in HSE06, and up to 1.7 and 1.1 too low."}, "notes": ["The slab was started in the crystal's magnetic order, and no other was tried at the face.", "The moments are sizes, for each element's outermost atoms, however deep those lie. Each is within a sphere whose radius is about 0.4 of its atom's shortest bond, so a change in that bond at the face changes the value by that alone.", "The cut breaks 9.7 Gd–Cl (2.86 Å) bonds per nm², for the two new faces together.", "The slab's atoms weren't shaken in DFT, so any distortion that orders the orbitals at the face may have been missed. In our tests with a U on six faces whose ions have a choice of orbitals, shaking lowered two surface energies, by 12 and 23%.", "The slab is bare and stoichiometric. A learned potential (PET-OMat, with Tb for Gd) chose its cut and starting positions, from which r²SCAN relaxed it, with its middle held. A reconstruction may have been missed.", "The remaining notes are on the crystal's structure and ground state.", "The gap of a halide in r²SCAN is typically 25 to 35% too narrow, by our tests.", "r²SCAN can choose the wrong magnetic order, or give one to a crystal that really has none."], "structure": {"cell": {"a": 13.065, "b": 6.738, "c": 6.144}, "sites": [["Gd", "8d", 0.0916, 0.1731, 0.0069], ["N", "4c", 0, 0.9905, 0.25], ["Cl", "4c", 0, 0.4992, 0.25], ["Cl", "8d", 0.2198, 0.1382, 0.3928]], "relaxed_in": "r²SCAN", "starting_structure": "a calculated one from the Materials Project", "slab": {"atoms": 48, "thickness_A": 26.1, "surface_cell": {"a": 6.14, "b": 6.74, "gamma": 90.0}}}, "values": {"surface_energy_J_per_m2": 0.36, "ionisation_energy_eV": 7.0, "electron_affinity_eV": 3.37, "ionisation_energy_hse06_eV": 7.51, "electron_affinity_hse06_eV": 2.78, "gap_at_face_eV": 3.63, "tensile_surface_stress_averaged_over_directions_N_per_m": 0.9, "outer_atoms_move_out_from_slab_middle_A": {"Cl": 0.01}, "moment_within_spheres_of_topmost_atoms_μB": {"Gd": 6.83}, "their_moment_within_spheres_in_the_crystal_μB": {"Gd": 6.85}}, "ground_state": {"method": "r²SCAN", "program": "dft", "energy_above_hull_meV_per_atom": 0, "magnetic_order": "antiferromagnetic"}, "run_times": {"this_property": ["The learned potential PET-OMat, first guess at the structure, which DFT may not use (24 atoms): 12 s on 4 vCPUs (AMD EPYC).", "The learned potential PET-OMat, screening and relaxations of candidate slabs, 4 runs: from 83 s (at most 96 atoms, 1 face) to 10 min (at most 96 atoms, 14 faces) on 16 vCPUs, summing to 17 min.", "r²SCAN relaxation in a fixed cell, 8 runs (spin-polarised, cell with vacuum): from 44 s (24 atoms, 9 k-points, 6 steps) to 2.9 min (72 atoms, 6 k-points, 6 steps) on 16 vCPUs (AMD EPYC), summing to 12 min.", "r²SCAN single point, 14 runs (spin-polarised): from 20 s (24 atoms, 24 k-points) to 2.4 min (72 atoms, 8 k-points, cell with vacuum) on 16 vCPUs (AMD EPYC), summing to 13 min.", "r²SCAN single point (24 atoms, 4 k-points, spin-polarised, cell with vacuum): 31 s on 4 vCPUs (AMD EPYC).", "r²SCAN single point with band energies, 5 runs (spin-polarised): from 12 s (24 atoms, 18 k-points, bands at 1 k-point) to 4.6 min (72 atoms, 8 k-points, bands at 14 k-points, cell with vacuum) on 16 vCPUs (AMD EPYC), summing to 14 min.", "r²SCAN single point with band energies (24 atoms, 12 k-points, bands at 1 k-point, spin-polarised): 36 s on 4 vCPUs (AMD EPYC).", "HSE06 single point with band energies (24 atoms, 12 k-points, bands at 3 k-points, spin-polarised): 49 s on 16 vCPUs (AMD EPYC).", "HSE06 single point, 4 runs (spin-polarised, cell with vacuum): from 49 s (24 atoms, 4 k-points) to 2.1 min (48 atoms, 2 k-points) on 16 vCPUs (AMD EPYC), summing to 6.7 min.", "Together these used 17 vCPU-hours.", "These runs were for 4 cuts of its faces together."]}}